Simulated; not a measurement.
{"formula": "In3GaP4", "space_group": "P-43m", "property": "electronic permittivity and Born charges", "method": {"name": "HSE06 perturbation theory, with the ions held, on the structure from r²SCAN", "program": "dft", "known_error": "In our tests of HSE06 on 19 crystals without moments, the electronic permittivity was typically 2% from the measured one, and at worst 35% too low."}, "notes": ["The indices and the reflectance, at normal incidence, hold well below the gap and above the vibrations, and the polarisability is by Clausius and Mossotti's relation.", "Tensors have x along a and y in the plane of a and b, and a Born tensor is that of the atom at its site's listed position, with a row for each direction of the field.", "The structure's stability wasn't tested in HSE06.", "The remaining notes are on the crystal's structure and ground state.", "The gap in r²SCAN is typically 20 to 30% too narrow, by our tests."], "caution": "Some of these results are doubtful; see the notes after them.", "values": {"electronic_permittivity": 9.16, "refractive_index": 3.03, "principal_refractive_indices": [3.026, 3.026, 3.026], "birefringence": 0.0, "reflectance_below_the_gap": 0.253, "electronic_polarisability_Å3_per_formula_unit": 33.9, "electronic_permittivity_tensor": [[9.16, 0, 0], [0, 9.16, 0], [0, 0, 9.16]], "born_charges_e": [{"site": "In", "mean": 2.55, "tensor": [[2.31, 0, 0], [0, 2.66, 0], [0, 0, 2.66]]}, {"site": "Ga", "mean": 2.43}, {"site": "P", "mean": -2.52, "tensor": [[-2.52, -0.09, -0.09], [-0.09, -2.52, -0.09], [-0.09, -0.09, -2.52]]}]}, "structure": {"cell": {"a": 5.792}, "sites": [["In", "3c", 0, 0.5, 0.5], ["Ga", "1a", 0, 0, 0], ["P", "4e", 0.2388, 0.2388, 0.2388]], "relaxed_in": "r²SCAN", "starting_structure": "a calculated one from the Alexandria database"}, "ground_state": {"method": "r²SCAN", "program": "dft", "energy_above_hull_meV_per_atom": 19, "magnetic_order": "none"}, "notes_on_the_results": {"notes": ["Where the gap without exact exchange is narrow or closed, as it is here, HSE06's electronic permittivity can be far off."]}, "run_times": {"this_property": ["HSE06 single point (8 atoms, 54 k-points): 16 s on 16 vCPUs (AMD EPYC).", "HSE06 DFPT permittivity and Born charges with their ground state (8 atoms, 54 k-points, 768-point non-uniform k-mesh for the field's response in a reduced basis, 2×2×2 k-mesh for the exact exchange in that response): 8.2 min on 32 vCPUs (AMD EPYC).", "Together these used 4.5 vCPU-hours."]}}